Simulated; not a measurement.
{"formula": "Sc4ZrN5", "space_group": "Immm", "property": "surface energy and work function", "of": {"face": "(0 1 0)", "termination": "Sc4ZrN5, with Sc4ZrN5 at 2.25 Å beneath it as cut"}, "method": {"name": "r²SCAN on a slab", "program": "dft", "known_error": "In our r²SCAN tests, work functions were 0.2 eV too low on average and up to 0.7 (37 faces of 16 crystals), and five elements' mean surface energies within 21% of measurement; compounds' are untested."}, "notes": ["The surface stress is rough: in our test on one face of a metal, it went from 0.8 to 1.9 N/m with the mesh and the thickness.", "The cut breaks 23.5 Sc–Sc (3.17 to 3.18 Å), 15.7 Sc–N (2.25 Å), 15.7 Sc–Zr (3.21 Å) and 3.9 Zr–N (2.25 Å) bonds per nm², for the two new faces together.", "The slab is bare and stoichiometric. A learned potential (PET-OMat) chose its cut and starting positions, from which r²SCAN relaxed it. A reconstruction may have been missed, and no other thickness was tried."], "structure": {"cell": {"a": 3.193, "b": 4.508, "c": 15.97}, "sites": [["Sc", "4i", 0, 0, 0.2013], ["Sc", "4i", 0, 0, 0.3977], ["Zr", "2a", 0, 0, 0], ["N", "2d", 0.5, 0, 0.5], ["N", "4j", 0.5, 0, 0.0994], ["N", "4j", 0.5, 0, 0.2999]], "relaxed_in": "r²SCAN", "starting_structure": "a calculated one from the Alexandria database", "slab": {"atoms": 50, "thickness_A": 11.3, "surface_cell": {"a": 3.19, "b": 15.97, "gamma": 90.0}}}, "values": {"surface_energy_J_per_m2": 1.44, "work_function_eV": 2.37, "tensile_surface_stress_averaged_over_directions_N_per_m": 3.1, "outer_atoms_move_out_from_slab_middle_A": {"N": -0.03, "Sc": -0.07, "Zr": -0.12}}, "ground_state": {"method": "r²SCAN", "program": "dft", "energy_above_hull_meV_per_atom": 4, "magnetic_order": "none"}, "run_times": {"this_property": ["The learned potential PET-OMat, first guess at the structure, which DFT may not use (10 atoms): 11 s on 4 vCPUs (Intel Xeon).", "The learned potential PET-OMat, screening and relaxations of candidate slabs, 3 runs (at most 112 atoms): from 32 s (1 face) to 2.1 min (14 faces) on 16 vCPUs, summing to 3.3 min.", "r²SCAN relaxation in a fixed cell, 6 runs (cell with vacuum): from 19 s (40 atoms, 48 k-points, 6 steps) to 2.4 min (60 atoms, 30 k-points, 6 steps) on 16 vCPUs, summing to 8.7 min.", "r²SCAN single point, 2 runs: 1.9 min (10 atoms, 1,972 k-points) and 3.4 min (50 atoms, 68 k-points, cell with vacuum) on 4 vCPUs (Intel Xeon).", "r²SCAN single point, 8 runs: from 21 s (40 atoms, 108 k-points, cell with vacuum) to 1.9 min (60 atoms, 63 k-points, cell with vacuum) on 16 vCPUs, summing to 10 min.", "Together these used 6.2 vCPU-hours.", "These runs were for 6 cuts of its faces together."]}}